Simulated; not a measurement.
{"formula": "Ba4Cr2US9", "space_group": "P321", "property": "surface energy and band edges", "of": {"face": "(1 1 -2 0)", "terminations": ["3 Ba, with Ba2S5 at 0.27 Å beneath it as cut", "2 Ba, with 2 Ba at 0.09 Å and 2 S at 0.30 Å beneath it as cut"]}, "method": {"name": "r²SCAN+rVV10 on a slab", "program": "dft", "known_error": "Magnets with a gap are untested, and on ten faces of other crystals ionisation energies were on average 0.8 eV too low in r²SCAN and 0.4 eV off in HSE06, and up to 1.7 and 1.1 too low."}, "notes": ["The slab was started in the crystal's magnetic order, and no other was tried at the face.", "Its f electrons can settle in other orbitals than the crystal's, which isn't checked directly. In our tests that moved a metal's surface energy by about 0.1 J/m², and made an oxide's far too high.", "The band edges are the crystal's own, and leave out the face's states in the gap, which either side may hold.", "The moments are sizes, for each element's outermost atoms, however deep those lie. Each is within a sphere whose radius is about 0.4 of its atom's shortest bond, so a change in that bond at the face changes the value by that alone.", "The slab's two sides differ, so its energy and stress are their means, and any pair of numbers is in the order of the terminations.", "The slab's atoms weren't shaken in DFT, so any distortion that orders the orbitals at the face may have been missed. In our tests with a U on six faces whose ions have a choice of orbitals, shaking lowered two surface energies, by 12 and 23%.", "The slab is bare and stoichiometric. A learned potential (PET-OMat) chose its cut and starting positions, from which r²SCAN+rVV10 relaxed it, with its middle held. A reconstruction may have been missed.", "The remaining notes are on the crystal's structure and ground state.", "A partly filled 5f shell has several states in r²SCAN, and a calculation can end in one that is up to 0.1 eV per atom above the lowest, with another gap and another ranking of the magnetic orders.", "The ground state's moments on uranium are the spins alone, without the orbital moments that spin–orbit coupling brings. The real moments on uranium, and their order, may be quite different, or they may vanish.", "r²SCAN puts the filled 5f levels of uranium too high and the empty ones too low, so the real gap may be much wider than r²SCAN's.", "r²SCAN+rVV10 can choose the wrong magnetic order, or give one to a crystal that really has none."], "caution": "The crystal's structure or ground state is in some doubt; see the notes after the results.", "structure": {"cell": {"a": 11.933, "c": 9.596}, "sites": [["Ba", "3e", 0.3737, 0, 0], ["Ba", "3f", 0.3196, 0, 0.5], ["Ba", "6g", 0.0431, 0.7042, 0.2508], ["Cr", "2c", 0, 0, 0.3468], ["Cr", "2d", "1/3", "2/3", 0.1034], ["Cr", "2d", "1/3", "2/3", 0.4146], ["U", "1a", 0, 0, 0], ["U", "2d", "1/3", "2/3", 0.7542], ["S", "3f", 0.8441, 0, 0.5], ["S", "6g", 0.0166, 0.1738, 0.8062], ["S", "6g", 0.1638, 0.5177, 0.2599], ["S", "6g", 0.1773, 0.6804, 0.5637], ["S", "6g", 0.1791, 0.6877, 0.9514]], "relaxed_in": "r²SCAN+rVV10", "starting_structure": "a calculated one from the Materials Project", "slab": {"atoms": 288, "thickness_A": 17.9, "surface_cell": {"a": 19.19, "b": 20.67, "gamma": 90.0}}}, "values": {"mean_surface_energy_J_per_m2": 0.62, "ionisation_energy_eV": [3.54, 3.21], "electron_affinity_eV": [2.82, 2.49], "filled_surface_states_above_valence_top_eV": 0.2, "mean_tensile_surface_stress_averaged_over_directions_N_per_m": 0.4, "outer_atoms_move_out_from_slab_middle_A": [{"Ba": {"least": -0.67, "greatest": -0.24}}, {"Ba": -0.38}], "moment_within_spheres_of_topmost_atoms_μB": [{"Cr": 2.64, "U": 1.82}, {"Cr": 2.63, "U": 1.84}], "their_moment_within_spheres_in_the_crystal_μB": [{"Cr": 2.64, "U": 1.83}, {"Cr": 2.64, "U": 1.83}]}, "ground_state": {"method": "r²SCAN+rVV10", "program": "dft", "energy_above_hull_meV_per_atom": 0, "magnetic_order": "antiferromagnetic"}, "notes_on_the_results": {"notes": ["HSE06 wasn't run on this slab, and so gives no band edges, but it gives the crystal a gap of 2.16 eV. The moments change markedly in HSE06: one on U is 1.85 μB and has turned over, against 1.88 μB in r²SCAN+rVV10.", "The cut breaks 17.1 Ba–S (3.09 to 3.48 Å) bonds per nm², besides 1.0 Ba–S (3.78 Å) contacts, for the two new faces together.", "The values leave out spin–orbit coupling, which takes the crystal's gap from 0.72 to 0.63 eV, and can move both band edges.", "The remaining notes are on the crystal's structure and ground state.", "In its magnetic order, a distortion shifts atoms by up to 0.03 Å, which is averaged out in the structure that is given.", "The ground state's band edges weren't searched for again with spin–orbit coupling, so its gap with that may be too wide."]}, "run_times": {"this_property": ["The learned potential PET-OMat, first guess at the structure, which DFT may not use (96 atoms): 11 s on 4 vCPUs (AMD EPYC).", "The learned potential PET-OMat, screening and relaxations of candidate slabs, 4 runs: from 98 s (at most 96 atoms, 1 face) to 4.3 min (at most 200 atoms, 3 faces) on 16 vCPUs (AMD EPYC), summing to 12 min.", "r²SCAN+rVV10 single point, 13 runs (spin-polarised): from 12 min (96 atoms, 16 k-points, cell with vacuum) to 1.7 h (192 atoms, 20 k-points, cell with vacuum) on 32 vCPUs, summing to 9.1 h.", "r²SCAN+rVV10 single point, 7 runs (96 atoms, spin-polarised): from 2.8 min (4 k-points, cell with vacuum) to 33 min (18 k-points) on 16 vCPUs, summing to 62 min.", "r²SCAN+rVV10 relaxation in a fixed cell, 5 runs (spin-polarised, cell with vacuum): from 5.5 min (96 atoms, 9 k-points, 2 steps) to 31 min (288 atoms, 4 k-points, 5 steps) on 32 vCPUs (Intel Xeon), summing to 88 min.", "r²SCAN+rVV10 relaxation in a fixed cell, 3 runs (96 atoms, 4 k-points, spin-polarised, cell with vacuum): from 4.3 min to 7.1 min (both of those: 6 steps) on 16 vCPUs, summing to 16 min.", "r²SCAN+rVV10 single point with band energies, 3 runs (spin-polarised, cell with vacuum): from 23 min (192 atoms, 4 k-points, bands at 14 k-points) to 43 min (288 atoms, 4 k-points, bands at 8 k-points) on 32 vCPUs (Intel Xeon), summing to 94 min.", "r²SCAN+rVV10 single point with band energies, 2 runs (96 atoms, bands at 1 k-point, spin-polarised): 45 s (3 k-points) and 2.0 min (12 k-points) on 16 vCPUs (AMD EPYC).", "r²SCAN+rVV10 single point, out of memory (288 atoms, 9 k-points, spin-polarised, cell with vacuum): 22 s on 16 vCPUs (Intel Xeon).", "HSE06 single point with band energies, 2 runs (96 atoms, 3 k-points, bands at 1 k-point, spin-polarised): 1.7 to 5.0 h each on 32 vCPUs (Intel Xeon).", "PBEsol+U single point, with its SCF unconverged, 2 runs (96 atoms, 3 k-points, spin-polarised): 23 to 30 min each on 16 vCPUs (AMD EPYC).", "PBEsol+U single point (96 atoms, 3 k-points, spin-polarised): 16 min on 32 vCPUs (Intel Xeon).", "PBEsol+U single point (96 atoms, 3 k-points, spin-polarised): 3.0 min on 16 vCPUs (AMD EPYC).", "PBEsol+U search for the lowest filling of the orbitals (96 atoms, 3 k-points, spin-polarised, light settings): 51 min on 16 vCPUs (AMD EPYC).", "HSE06 single point, out of memory (96 atoms, 4 k-points, spin-polarised, cell with vacuum): 42 s on 32 vCPUs (Intel Xeon).", "HSE06 single point, out of memory (96 atoms, 4 k-points, spin-polarised, cell with vacuum): 14 s on 16 vCPUs (AMD EPYC).", "HSE06 single point, with its SCF unconverged (96 atoms, 4 k-points, spin-polarised, cell with vacuum): 99 min on 32 vCPUs (Intel Xeon).", "Together these used 717 vCPU-hours.", "These runs were for 6 cuts of its faces together."]}}